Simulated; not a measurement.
{"formula": "Sc2MgRh2", "space_group": "Immm", "property": "optical response and colour of a metal", "method": {"name": "r²SCAN", "program": "dft", "known_error": "In our tests on 21 metals, its reflectance near 633 nm missed the measured one by 4 percentage points in the median, but by 19 to 28 in copper, TiN and AuAl₂, and in an earlier test by 38 in VN."}, "notes": ["The spectrum is that of independent particles, without local fields or spin–orbit coupling. The free electrons' damping isn't calculated, but taken as 0.1 eV. The transitions between bands are smeared by 0.1 eV, and their lifetimes, which would smooth peaks and dips, are left out.", "A reflectance is a flat surface's at normal incidence, and the colour is that of its mirror reflection in daylight. They and ε are means over polarisations. The film is free-standing and has that mean ε, and the sunlight is AM1.5G. The sphere is far smaller than the wavelength, and a value for a range is a mean over photon energy.", "The lowest plasmon is taken as the first energy at which ε₁ rises through zero with an ε₂ under 2, or under 5 if that zero is sharp. The strongest peak of energy loss can lie far higher. Over 8 eV ε₁ often grazes zero, so the plasmon can be many eV wide, and another zero could have counted. Its energy hasn't been tested against measurement."], "structure": {"cell": {"a": 4.19, "b": 5.748, "c": 7.512}, "sites": [["Sc", "4i", 0, 0, 0.297], ["Mg", "2b", 0, 0.5, 0.5], ["Rh", "4g", 0, 0.2707, 0]], "relaxed_in": "r²SCAN", "starting_structure": "a calculated one from the Alexandria database"}, "values": {"unscreened_plasma_energy_of_free_electrons_eV": 4.29, "least_unscreened_plasma_energy_over_polarisations_eV": 3.82, "polarisation_of_plasmon_and_onset": "along a", "lowest_plasmon_eV": 10.04, "interband_onset_eV": null, "reflectance_percent": {"450 nm": 49, "550 nm": 51, "633 nm": 51, "650 nm": 51}, "permittivity_at_633_nm": {"ε1": 4.0, "ε2": 19}, "interband_ε2": {"0.5 eV": 36, "0.75 eV": 49, "1 eV": 30, "1.25 eV": 16, "1.5 eV": 15, "2 eV": 19, "3 eV": 17, "5 eV": 8.8}, "colour_CIELAB": {"L*": 76, "a*": 1, "b*": 1, "C*": 2}, "sunlight_absorbed_by_an_opaque_piece_percent": 44, "daylight_through_a_10_nm_film_percent": 26, "width_of_hyperbolic_range_eV": 0.0, "absorption_of_a_small_sphere_in_water_um2_per_um3": {"400 to 700 nm": 15, "700 to 1350 nm": 6.7}, "mean_interband_ε2_from_800_to_2500_nm": 29}, "ground_state": {"method": "r²SCAN", "program": "dft", "energy_above_hull_meV_per_atom": 119, "magnetic_order": "none"}, "notes_on_the_results": {"notes": ["The free electrons' plasma energy is 4.29 eV (4.9 along a, 3.8 along b and 4.0 along c). The plasmon is given for light polarised along a, where the crystal conducts best. That polarisation's ε₁ first rises through zero at 3.12 eV, but with an ε₂ of 9.3 that is too damped to count as a plasmon. The lowest zero that is sharp, or has little loss, is the plasmon at 10.04 eV.", "Up to 8 eV, the mean ε₂ of the transitions between bands has local peaks of 49 at 0.8 eV and 19 at 2.0 eV. For light polarised along a, the ε₂ of the transitions between bands is already over 1 at 0.3 eV, the lowest energy that is looked at, so no onset is given. A clear window, in which it stays under 1 just above the plasmon, is looked for only where the plasmon lies under 5 eV.", "At 633 nm, by axis, ε is −2.4 + 15i along a, 6.4 + 22i along b and 7.9 + 20i along c. Depending on the polarisation, it reflects 52% along a, 52% along b and 49% along c, a contrast of 3 points.", "The absorption of a small sphere of it in water has no strong, clear peak between 0.5 and 5 eV, but rises to 61 μm² per μm³ by 5 eV. The sphere's plasmon needs ε₁ near −3.5 and a small ε₂.", "From 1.26 eV to 3.69 eV, ε₁ is negative for one polarisation and positive for another, and that is the widest of several such stretches. But to count as hyperbolic it has to be larger in size than ε₂ in both, and no such range is 0.05 eV wide. Within that stretch it comes nearest at 1.61 eV, where ε is −6.7 + 14i along a, 7.4 + 16i along b and 7.5 + 15i along c."]}, "run_times": {"this_property": ["r²SCAN single point with independent-particle optics (5 atoms, 720 k-points, 180-point k-mesh for the optics, 82 bands, k·p interpolation between the k-points): 74 s on 4 vCPUs (Intel Xeon)."]}}